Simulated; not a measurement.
{"material": "amorphous Be₀.₉Ti₀.₁O₁.₁ on Si", "family": "amorphous insulators on silicon, germanium and other cubic channels", "design": {"channel": "Si", "host": "Be", "guest": "Ti", "share": 0.1, "nitrogen": 0}, "what": "one cell of amorphous Be₀.₉Ti₀.₁O₁.₁", "formula": "Be61Ti7O75", "method": "Quenched from the melt with the learned potential PET-MAD, which also gave the vibrations, and relaxed with its cell in r²SCAN (our DFT code). The gap with vibrations is from one snapshot, so its difference from the gap at rest is noisy. A gap is at Γ. It passes over one filled level for every 20 anions, and up to as many empty ones that are spread over fewer than ten atoms. The optical permittivity is from r²SCAN in VASP.", "check_against_measurements": {"summary": "This method failed its check, against internal photoemission from one group on 12 channels and photoemission from seven groups on silicon. Between channels, a change in the insulator's conduction edge over the channel's valence edge was 0.68 eV off (root mean square), where 0.5 was allowed and predicting no change gives 0.70. A change of insulator was 0.69 eV off for electrons, against 0.64, and 0.87 for holes, against 0.92. Without silica, both were about twice as far off as predicting no change. Against internal photoemission, the conduction edges of insulators other than silica lay 0.5 eV too low on silicon, on average, and 0.5 eV too high on germanium. Barriers for holes were 0.7 eV too high on average, and Al₂O₃'s and HfO₂'s on silicon 0.9 to 2.3 eV too high. Nine of the alloy channels weren't compared, SiGe among them. The channel's gap, which the barrier for electrons subtracts, is unchecked, as are the density, the permittivity and the bonds.", "properties": {}}, "caveats": ["By our own rule, a cell is partly crystallised if its cations' strongest Bragg peak is over half a perfect crystal's. Glassy ones have 0.15 to 0.4 of it, and some lie between.", "The hybrid's gaps of these glasses can miss those of real films by about 2 eV either way. Silica's is 9.9 eV against a measured 8.9 (Afanas'ev and Stesmans, 2000)."], "quench_ps": 14.7, "partly_crystallised": false, "density_g_cm3": 2.54, "optical_permittivity_zz": 2.956, "gap_ev": {"r2scan": 4.01, "hse06": 5.347, "dielectric_dependent_pbe0": 7.048, "dielectric_dependent_pbe0_with_vibrations": 6.72}, "cations": {"Be": {"anions_around": 3.508, "median_bond_angstrom": 1.597}, "Ti": {"anions_around": 5.0, "median_bond_angstrom": 1.891}}, "largest_force_left_ev_angstrom": 0.04, "structure_from_learned_potential": {"lattice_angstrom": [[11.076, 0.0, 0.0], [0.0, 11.076, 0.0], [0.0, 0.0, 11.076]], "sites_fractional": [["Be", 0.4434, 0.9981, 0.3022], ["O", 0.4868, 0.866, 0.9636], ["O", 0.1163, 0.7932, 0.1026], ["O", 0.7222, 0.2542, 0.9806], ["O", 0.9061, 0.4599, 0.5697], ["Be", 0.8809, 0.0609, 0.1914], ["Ti", 0.8425, 0.2906, 0.0712], ["Be", 0.9011, 0.9677, 0.6763], ["Be", 0.8398, 0.5353, 0.4795], ["O", 0.1272, 0.2216, 0.7981], ["Be", 0.1434, 0.3755, 0.5501], ["O", 0.1919, 0.4394, 0.2225], ["O", 0.6523, 0.8571, 0.1357], ["Be", 0.0671, 0.9279, 0.0976], ["O", 0.3814, 0.9867, 0.1535], ["O", 0.7615, 0.5044, 0.3658], ["O", 0.775, 0.948, 0.9684], ["O", 0.9978, 0.8519, 0.3568], ["Be", 0.3792, 0.4513, 0.9008], ["Be", 0.7511, 0.2218, 0.488], ["O", 0.2719, 0.3578, 0.8854], ["Be", 0.482, 0.8804, 0.8275], ["Be", 0.285, 0.0955, 0.1018], ["Ti", 0.7958, 0.7727, 0.0549], ["Be", 0.8348, 0.3909, 0.3085], ["Ti", 0.2366, 0.9547, 0.502], ["O", 0.8102, 0.2532, 0.6256], ["O", 0.1205, 0.4371, 0.4311], ["Be", 0.6123, 0.5566, 0.3467], ["O", 0.0532, 0.2604, 0.5764], ["O", 0.9128, 0.1406, 0.0781], ["Be", 0.852, 0.72, 0.8118], ["Be", 0.2792, 0.3373, 0.2499], ["O", 0.513, 0.1227, 0.3163], ["Be", 0.164, 0.7376, 0.2179], ["O", 0.1949, 0.783, 0.5013], ["Be", 0.1881, 0.531, 0.3477], ["O", 0.6187, 0.2793, 0.4877], ["O", 0.7266, 0.0771, 0.201], ["Be", 0.5619, 0.7705, 0.0449], ["O", 0.0391, 0.9851, 0.725], ["O", 0.4219, 0.7667, 0.5076], ["O", 0.0529, 0.6425, 0.597], ["Ti", 0.1094, 0.1286, 0.6673], ["Be", 0.1793, 0.6859, 0.6061], ["Be", 0.7792, 0.6559, 0.3316], ["O", 0.3756, 0.8419, 0.7465], ["O", 0.3817, 0.3529, 0.3386], ["Be", 0.5964, 0.1399, 0.1912], ["O", 0.9634, 0.412, 0.2358], ["O", 0.9012, 0.4385, 0.0018], ["Be", 0.5482, 0.7921, 0.4468], ["Be", 0.4252, 0.7395, 0.6501], ["O", 0.6778, 0.6937, 0.9893], ["O", 0.2943, 0.2044, 0.2052], ["O", 0.6304, 0.4475, 0.654], ["O", 0.5555, 0.6865, 0.6943], ["O", 0.6398, 0.7005, 0.3551], ["Be", 0.3165, 0.7195, 0.4236], ["O", 0.8358, 0.7156, 0.2102], ["Be", 0.2673, 0.9376, 0.2354], ["O", 0.9248, 0.7219, 0.9389], ["Be", 0.5717, 0.97, 0.6234], ["O", 0.2778, 0.1447, 0.9716], ["Be", 0.5499, 0.5479, 0.7154], ["O", 0.8688, 0.6688, 0.4475], ["Be", 0.4914, 0.5629, 0.123], ["Be", 0.0873, 0.7307, 0.9794], ["Be", 0.5729, 0.1411, 0.4602], ["Be", 0.3158, 0.5133, 0.6972], ["O", 0.6367, 0.8646, 0.5495], ["O", 0.2345, 0.4106, 0.6492], ["O", 0.8763, 0.5957, 0.7601], ["Be", 0.7626, 0.1603, 0.721], ["O", 0.8664, 0.2855, 0.4145], ["O", 0.265, 0.0671, 0.6274], ["Ti", 0.9654, 0.5396, 0.8905], ["Be", 0.9692, 0.9709, 0.4349], ["Be", 0.9177, 0.3214, 0.5553], ["O", 0.2862, 0.792, 0.271], ["Be", 0.4064, 0.4793, 0.3936], ["Be", 0.6883, 0.9866, 0.0842], ["Be", 0.5891, 0.4103, 0.5234], ["O", 0.9103, 0.0694, 0.3341], ["Be", 0.4331, 0.2371, 0.274], ["O", 0.5083, 0.87, 0.3165], ["Be", 0.7343, 0.9392, 0.8197], ["O", 0.4971, 0.0705, 0.5644], ["Be", 0.6038, 0.186, 0.9749], ["Be", 0.4804, 0.3418, 0.0482], ["Be", 0.9064, 0.008, 0.0041], ["Be", 0.7526, 0.9284, 0.4875], ["Be", 0.4235, 0.7825, 0.2299], ["O", 0.0529, 0.4603, 0.7778], ["O", 0.4699, 0.6995, 0.1315], ["O", 0.4303, 0.4962, 0.7783], ["Be", 0.1676, 0.1445, 0.2474], ["O", 0.761, 0.8955, 0.343], ["Be", 0.8826, 0.8457, 0.2652], ["O", 0.709, 0.0839, 0.4574], ["O", 0.5752, 0.5049, 0.2172], ["O", 0.5916, 0.9365, 0.7599], ["O", 0.5281, 0.5055, 0.4494], ["O", 0.8102, 0.041, 0.753], ["O", 0.7768, 0.8147, 0.7547], ["Be", 0.1712, 0.3681, 0.7736], ["Be", 0.4711, 0.9721, 0.0472], ["Be", 0.0811, 0.9177, 0.848], ["O", 0.4363, 0.4698, 0.0296], ["Be", 0.623, 0.3789, 0.2059], ["Be", 0.6941, 0.3281, 0.6736], ["Ti", 0.0681, 0.4458, 0.1045], ["O", 0.1623, 0.0215, 0.1748], ["Be", 0.3956, 0.1172, 0.6454], ["Be", 0.5204, 0.2486, 0.7928], ["O", 0.0952, 0.0219, 0.4884], ["O", 0.0965, 0.5793, 0.9974], ["O", 0.3091, 0.0014, 0.3653], ["Be", 0.6461, 0.8298, 0.2781], ["O", 0.4028, 0.1992, 0.7507], ["Be", 0.1761, 0.2433, 0.9405], ["O", 0.1026, 0.6424, 0.3052], ["O", 0.5724, 0.0724, 0.0507], ["O", 0.1504, 0.7926, 0.8555], ["O", 0.0843, 0.2267, 0.316], ["O", 0.3111, 0.5812, 0.3939], ["O", 0.4925, 0.2642, 0.9328], ["O", 0.5325, 0.2774, 0.1633], ["O", 0.0946, 0.3072, 0.0377], ["Be", 0.0738, 0.3678, 0.32], ["O", 0.917, 0.9279, 0.1479], ["Be", 0.9603, 0.1932, 0.3647], ["O", 0.2843, 0.6534, 0.6894], ["Be", 0.9731, 0.5397, 0.6641], ["Ti", 0.0257, 0.7118, 0.4359], ["O", 0.0334, 0.9696, 0.9631], ["O", 0.7529, 0.3324, 0.2065], ["O", 0.8818, 0.9405, 0.5436], ["O", 0.6464, 0.226, 0.7569], ["Be", 0.2675, 0.7663, 0.7873], ["Be", 0.763, 0.0395, 0.3348], ["Be", 0.3527, 0.2254, 0.8818], ["Be", 0.6532, 0.7911, 0.6826]]}, "structure_after_r2scan": {"lattice_angstrom": [[11.237, 0.068, 0.02], [0.068, 10.978, 0.049], [0.02, 0.049, 11.049]], "sites_fractional": [["Be", 0.4427, 0.0004, 0.3045], ["O", 0.4865, 0.8677, 0.9637], ["O", 0.1245, 0.7941, 0.1061], ["O", 0.7183, 0.2589, 0.9766], ["O", 0.9087, 0.4596, 0.5698], ["Be", 0.8796, 0.0613, 0.1886], ["Ti", 0.8388, 0.2905, 0.0659], ["Be", 0.9043, 0.9697, 0.674], ["Be", 0.8396, 0.5349, 0.4809], ["O", 0.1284, 0.2224, 0.8031], ["Be", 0.1424, 0.3748, 0.553], ["O", 0.1918, 0.4413, 0.2253], ["O", 0.6496, 0.8579, 0.1364], ["Be", 0.069, 0.9285, 0.098], ["O", 0.3827, 0.988, 0.1542], ["O", 0.7614, 0.504, 0.3682], ["O", 0.7731, 0.9446, 0.9679], ["O", 0.9958, 0.8517, 0.3552], ["Be", 0.381, 0.4514, 0.8992], ["Be", 0.7514, 0.222, 0.4862], ["O", 0.2733, 0.3597, 0.8859], ["Be", 0.4811, 0.8818, 0.827], ["Be", 0.2876, 0.0971, 0.1021], ["Ti", 0.7877, 0.7667, 0.054], ["Be", 0.8367, 0.3923, 0.3079], ["Ti", 0.2308, 0.9578, 0.5003], ["O", 0.808, 0.252, 0.6259], ["O", 0.1217, 0.4374, 0.4338], ["Be", 0.612, 0.5583, 0.3459], ["O", 0.0513, 0.2606, 0.5799], ["O", 0.9099, 0.1405, 0.0734], ["Be", 0.8384, 0.7115, 0.8128], ["Be", 0.2816, 0.3404, 0.25], ["O", 0.5139, 0.1234, 0.3146], ["Be", 0.1685, 0.7398, 0.2247], ["O", 0.1946, 0.7849, 0.5033], ["Be", 0.1896, 0.5314, 0.3506], ["O", 0.6206, 0.2808, 0.4819], ["O", 0.7266, 0.0781, 0.1987], ["Be", 0.5591, 0.7713, 0.0478], ["O", 0.0399, 0.9835, 0.7251], ["O", 0.4216, 0.7668, 0.5071], ["O", 0.0512, 0.6453, 0.5994], ["Ti", 0.1093, 0.1308, 0.6722], ["Be", 0.1769, 0.6859, 0.6073], ["Be", 0.7786, 0.6562, 0.3327], ["O", 0.377, 0.8391, 0.7472], ["O", 0.3836, 0.3545, 0.3374], ["Be", 0.597, 0.1399, 0.1894], ["O", 0.9655, 0.4166, 0.2401], ["O", 0.909, 0.4362, 0.0014], ["Be", 0.5469, 0.7925, 0.4471], ["Be", 0.4262, 0.7399, 0.6484], ["O", 0.6685, 0.6869, 0.9949], ["O", 0.2955, 0.2069, 0.2049], ["O", 0.6313, 0.4467, 0.6516], ["O", 0.553, 0.6842, 0.6911], ["O", 0.6407, 0.7014, 0.3557], ["Be", 0.3158, 0.7209, 0.4265], ["O", 0.8348, 0.7136, 0.2102], ["Be", 0.2689, 0.9406, 0.2364], ["O", 0.9069, 0.7155, 0.9381], ["Be", 0.5704, 0.9718, 0.6217], ["O", 0.282, 0.1439, 0.9712], ["Be", 0.548, 0.545, 0.7121], ["O", 0.8686, 0.6688, 0.4474], ["Be", 0.4928, 0.565, 0.1221], ["Be", 0.1183, 0.7264, 0.9861], ["Be", 0.5739, 0.1426, 0.4579], ["Be", 0.3158, 0.5095, 0.6946], ["O", 0.6354, 0.8645, 0.5486], ["O", 0.2344, 0.4071, 0.6499], ["O", 0.8749, 0.5901, 0.7596], ["Be", 0.7606, 0.1565, 0.7202], ["O", 0.8676, 0.2847, 0.4151], ["O", 0.2629, 0.0696, 0.6246], ["Ti", 0.9678, 0.5445, 0.8917], ["Be", 0.9674, 0.9706, 0.4332], ["Be", 0.9165, 0.3201, 0.5558], ["O", 0.2877, 0.7945, 0.2755], ["Be", 0.4071, 0.4807, 0.3942], ["Be", 0.6876, 0.9862, 0.0823], ["Be", 0.5911, 0.4116, 0.5202], ["O", 0.9085, 0.0701, 0.3312], ["Be", 0.4351, 0.2394, 0.2721], ["O", 0.5084, 0.8718, 0.3183], ["Be", 0.7304, 0.9351, 0.8173], ["O", 0.4954, 0.0725, 0.561], ["Be", 0.6033, 0.1877, 0.9714], ["Be", 0.4837, 0.3445, 0.0464], ["Be", 0.9048, 0.9996, 0.0048], ["Be", 0.7526, 0.9265, 0.4878], ["Be", 0.4232, 0.7853, 0.2334], ["O", 0.0562, 0.464, 0.7788], ["O", 0.467, 0.7018, 0.1346], ["O", 0.4304, 0.4922, 0.7738], ["Be", 0.1683, 0.1477, 0.2457], ["O", 0.7613, 0.8952, 0.3422], ["Be", 0.8821, 0.8439, 0.2632], ["O", 0.7091, 0.0835, 0.4572], ["O", 0.5777, 0.507, 0.216], ["O", 0.5875, 0.941, 0.7592], ["O", 0.5272, 0.5079, 0.4483], ["O", 0.8097, 0.0357, 0.7516], ["O", 0.7644, 0.8069, 0.7552], ["Be", 0.1721, 0.3701, 0.7762], ["Be", 0.4718, 0.9745, 0.0472], ["Be", 0.081, 0.9139, 0.8489], ["O", 0.4376, 0.4731, 0.0278], ["Be", 0.6264, 0.3801, 0.2048], ["Be", 0.6933, 0.3265, 0.6747], ["Ti", 0.0688, 0.4447, 0.1076], ["O", 0.1641, 0.0233, 0.1746], ["Be", 0.3932, 0.1168, 0.6426], ["Be", 0.5187, 0.2472, 0.7892], ["O", 0.0904, 0.0241, 0.4861], ["O", 0.0987, 0.5811, 0.9997], ["O", 0.3085, 0.0044, 0.3659], ["Be", 0.6456, 0.8316, 0.2789], ["O", 0.4027, 0.197, 0.7496], ["Be", 0.1812, 0.2452, 0.9442], ["O", 0.1049, 0.6445, 0.3088], ["O", 0.5728, 0.0736, 0.0495], ["O", 0.157, 0.7902, 0.8597], ["O", 0.084, 0.2268, 0.3171], ["O", 0.3104, 0.5815, 0.3964], ["O", 0.4919, 0.2662, 0.9304], ["O", 0.5365, 0.2799, 0.1617], ["O", 0.102, 0.3045, 0.0453], ["Be", 0.0748, 0.3693, 0.3231], ["O", 0.9177, 0.9275, 0.1467], ["Be", 0.9609, 0.1925, 0.3632], ["O", 0.2813, 0.6506, 0.6893], ["Be", 0.9734, 0.5389, 0.6653], ["Ti", 0.0236, 0.7112, 0.438], ["O", 0.0323, 0.9666, 0.9628], ["O", 0.7562, 0.3356, 0.2045], ["O", 0.8814, 0.9384, 0.5431], ["O", 0.6442, 0.2218, 0.7558], ["Be", 0.271, 0.7629, 0.7857], ["Be", 0.7629, 0.0403, 0.3335], ["Be", 0.3544, 0.2253, 0.8808], ["Be", 0.6491, 0.7868, 0.6791]]}, "run_times": ["r²SCAN and HSE06 on the channel's crystal in our DFT code (8 atoms): 26 s on 16 vCPUs (Intel Xeon).", "melt, quench and vibrations of the glass with PET-MAD, 6 runs (143 atoms): 4,485 to 5,767 s each on 4 vCPUs (AMD EPYC).", "r²SCAN relaxation of the glass in our DFT code, 6 runs (143 atoms): 129 to 551 s each on 16 vCPUs (AMD EPYC, Intel Xeon).", "levels of the glass in our DFT code, once with HSE06 and twice with dielectric-dependent PBE0, 6 runs (143 atoms): 207 to 788 s each on 16 vCPUs (AMD EPYC, Intel Xeon).", "melt and quench of the insulator on the channel with PET-MAD, 10 runs (261 atoms): 713 to 2,781 s each on 16 vCPUs (AMD EPYC, Intel Xeon).", "r²SCAN relaxation of the stack in our DFT code, 10 runs (261 atoms): 76 to 174 s each on 16 vCPUs (AMD EPYC, Intel Xeon)."]}